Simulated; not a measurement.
{"formula": "BaAg2SiF8", "space_group": "P2/m", "property": "large polarons", "method": {"name": "r²SCAN, by Fröhlich's model and Feynman's solution of it, from the band masses, the Born charges and the vibrations at Γ", "program": "dft", "known_error": "In our tests on six simple semiconductors and halides, the electrons' coupling lay within 20% of the value that follows from measurements in five (listed by Devreese, arXiv:cond-mat/0004497) and was half of it in CuCl (whose measured phonon we took from memory), and holes, edges of d or f bands and compounds of Pb, Bi or Po weren't tested."}, "notes": ["Masses are in electron masses, at the polar phonons' energy from each band edge, and α is the Fröhlich coupling. The model leaves out short-range forces, which can trap a carrier whatever its α.", "The remaining notes are on the crystal's structure and ground state.", "r²SCAN puts Cu's and Ag's filled d levels too high, so such a compound's gap is typically 1 to 2 eV too narrow, and can close."], "caution": "Some of these results are doubtful; see the notes after them.", "values": {"electron_frohlich_coupling": 4.88, "electron_polaron_binding_meV": 177, "electron_polaron_mass_m_e": 2.1, "hole_frohlich_coupling": 19.0, "hole_polaron_binding_meV": null, "hole_polaron_mass_m_e": null, "mean_longitudinal_polar_phonon_meV": 34}, "structure": {"cell": {"a": 4.497, "b": 7.4, "c": 5.421, "beta": 98.99}, "sites": [["Ag", "2i", 0, 0.2618, 0], ["Ba", "1g", 0.5, 0, 0.5], ["Si", "1h", 0.5, 0.5, 0.5], ["F", "2m", 0.0488, 0, 0.7603], ["F", "2n", 0.1703, 0.5, 0.302], ["F", "4o", 0.375, 0.3348, 0.677]], "relaxed_in": "r²SCAN", "starting_structure": "a calculated one from the Alexandria database"}, "ground_state": {"method": "r²SCAN", "program": "dft", "energy_above_hull_meV_per_atom": 95, "magnetic_order": "none"}, "notes_on_the_results": {"notes": ["ε∞ is 2.38 and ε₀ is 8.21, and 1/ε∞ − 1/ε₀, as a mean over directions, is 0.293. The longitudinal polar modes that screen most lie between 9 and 96 meV. One mean stands for them only roughly.", "Electrons, at Γ: the conductivity mass is 0.59, and α uses ⟨√m⟩² = 0.59. Summed over the polar modes, α is 4.88, and with a mean phonon of 34 meV the length √(ħ/2mω) is 13.8 Å. The polaron is bound by 177 meV, and its mass is 2.1.", "Holes, at Γ: the conductivity mass is 6.7, and α uses ⟨√m⟩² = 8.5. Summed over the polar modes, α is 18.96, and with a mean phonon of 33 meV the length √(ħ/2mω) is 3.7 Å. The polaron is bound by 1360 meV, and its mass is 33000. With the band's anisotropy, the coupling is taken to add to the polaron's mass as α = 22.82 would in a round band. By direction and band, the masses run from about 3.2 to 20 or more, so one mass stands for them only roughly. The polaron's binding and mass count as no value, since so strongly coupled a carrier may well trap itself and hop, which a large polaron's model doesn't describe."]}, "run_times": {"this_property": ["r²SCAN DFPT Γ-point phonons, permittivity and Born charges with their ground state (12 atoms, 80 k-points, further k-points of its own for the field's response): 39 s on 16 vCPUs (AMD EPYC).", "r²SCAN single point with band energies (12 atoms, 60 k-points, bands at 105 k-points): 9 s on 16 vCPUs (Intel Xeon).", "Together these used 13 vCPU-minutes."]}}